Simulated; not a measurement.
{"formula": "C8H16Ba2O14", "space_group": "P-1", "property": "effective masses", "method": {"name": "r²SCAN+rVV10 without spin–orbit coupling or phonons, as the bare bands' conductivity masses, averaged over each edge's carriers at 300 K", "program": "The DFT code and BoltzTraP2 26.3.1"}, "notes": ["A carrier's mass is the harmonic mean over directions.", "The distance to the next band is the least at one k-point, among the states within 0.1 eV of the edge.", "Values are capped at 50 mₑ. A heavier mass is only rough, and the interpolation's noise can make it far too light.", "Coordinates of k are in the reciprocal axes of the conventional cell.", "The remaining notes are on the crystal's structure and ground state.", "The gap in r²SCAN+rVV10 is typically 20 to 30% too narrow, by our tests."], "caution": "Some of these results are doubtful; see the notes after them.", "structure": {"cell": {"a": 6.256, "b": 7.873, "c": 8.888, "alpha": 104.29, "beta": 103.46, "gamma": 106.18}, "sites": [["Ba", "2i", 0.1492, 0.2654, 0.4223], ["H", "2i", 0.1867, 0.7239, 0.9758], ["H", "2i", 0.1842, 0.145, 0.8334], ["H", "2i", 0.2215, 0.3791, 0.0557], ["H", "2i", 0.2353, 0.0638, 0.9746], ["H", "2i", 0.2734, 0.8965, 0.4221], ["H", "2i", 0.3704, 0.0398, 0.6004], ["H", "2i", 0.3884, 0.0173, 0.2026], ["H", "2i", 0.4497, 0.7764, 0.7615], ["C", "2i", 0.1107, 0.5715, 0.9376], ["C", "2i", 0.1605, 0.4967, 0.081], ["C", "2i", 0.1678, 0.4879, 0.7864], ["C", "2i", 0.3185, 0.6394, 0.2459], ["O", "2i", 0.1648, 0.027, 0.856], ["O", "2i", 0.1736, 0.5782, 0.6853], ["O", "2i", 0.1979, 0.334, 0.7606], ["O", "2i", 0.2232, 0.9589, 0.51], ["O", "2i", 0.3718, 0.8117, 0.2611], ["O", "2i", 0.3857, 0.1403, 0.2016], ["O", "2i", 0.3797, 0.5809, 0.3624]], "relaxed_in": "r²SCAN+rVV10", "starting_structure": "a measured one from the Crystallography Open Database"}, "values": {"electron_mass_mₑ": 10, "electron_masses_by_direction_mₑ": {"at 3° from c": 3.9, "at 13° from the normal to the bc plane": "over 50", "at 8° from the normal to the ac plane": "over 50"}, "electron_density_of_states_mass_mₑ": 10, "effective_density_of_conduction_states_at_300_K_per_cm3": 8.1e+20, "conduction_bottom_at": "zone-boundary point k = (−0.5, 0.5, 0.5)", "distance_to_the_next_conduction_band_eV": 0.3, "hole_mass_mₑ": 4.9, "hole_masses_by_direction_mₑ": {"at 2° from [101]": 2.4, "at 22° from [10−1]": 5.9, "at 4° from the normal to the ac plane": "over 50"}, "hole_density_of_states_mass_mₑ": 6.3, "effective_density_of_valence_states_at_300_K_per_cm3": 3.9e+20, "valence_top_at": "zone-boundary point k = (−0.5, 0.5, 0.5)", "distance_to_the_next_valence_band_eV": 0.16}, "ground_state": {"method": "r²SCAN+rVV10", "program": "dft", "energy_above_hull_meV_per_atom": 88, "magnetic_order": "none"}, "notes_on_the_results": {"notes": ["Electrons, whose edge lies at the zone-boundary point k = (−0.5, 0.5, 0.5): 3.91 mₑ at 3° from c, 53 at 13° from the normal to the bc plane and 74 at 8° from the normal to the ac plane, with a harmonic mean of 10.4. Their density-of-states mass, with all bands and valleys, is 10.2 mₑ. At the edge's own wavevector, the next band lies 0.52 eV higher. Among the states within 0.1 eV of the edge, that vertical distance falls to about 0.30 eV.", "Holes, whose edge lies at the zone-boundary point k = (−0.5, 0.5, 0.5): 2.35 mₑ at 2° from [101], 5.88 at 22° from [10−1] and 64 at 4° from the normal to the ac plane, with a harmonic mean of 4.91. Their density-of-states mass, with all bands and valleys, is 6.25 mₑ. At the edge's own wavevector, the next band lies 0.31 eV lower. Among the states within 0.1 eV of the edge, that vertical distance falls to about 0.16 eV."], "on_the_method": {"known_error": "We have no test on bands as narrow as its electrons' and holes', whose masses depend strongly on the functional, and whose real carriers often hop as small polarons."}}, "run_times": {"this_property": ["r²SCAN+rVV10 single point with band energies, 4 runs (40 atoms, 36 k-points): from 16 s (bands at 74 k-points) to 38 s (bands at 320 k-points) on 16 vCPUs (AMD EPYC), summing to 1.9 min.", "BoltzTraP2, band interpolation and Boltzmann transport (40 atoms, 7 bands, 342 irreducible k-points): 4 s on 4 vCPUs (AMD EPYC).", "Together these used 31 vCPU-minutes."]}}